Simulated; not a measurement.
{"formula": "C16H14Cl2N2O2", "space_group": "P-1", "property": "spin–orbit splittings at the band edges", "method": {"name": "r²SCAN with spin–orbit coupling", "program": "dft", "known_error": "In our tests on 11 semiconductors with no atom heavier than tellurium, r²SCAN's split-off energies were typically 5% under the measured ones (in Carrier and Wei, arXiv:cond-mat/0403409), while its gaps are usually too narrow, and its spin splittings have had only one test against measurement (Sakano et al., arXiv:1205.3005)."}, "notes": ["The bands, and so the gap, were made self-consistent with spin–orbit coupling, with no atom moved.", "The crystal has an inversion, which with time reversal keeps every level twofold, so no band's spins are split.", "Coordinates of k are in the reciprocal axes of the conventional cell.", "The remaining notes are on the crystal's structure and ground state.", "In a crystal of molecules, the gap in r²SCAN+rVV10 was typically 35 to 45% narrower than by G₀W₀ in our tests."], "values": {"r²SCAN_gap_without_the_coupling_eV": 2.01, "r²SCAN_gap_with_the_coupling_eV": 2.01, "valence_top_at": "near k = (0.01, 0.46, 0.03)", "conduction_bottom_at": "zone-boundary point k = (0.5, 0.5, 0.5)", "valence_spin_splitting_meV": 0, "valence_spin_splitting_coefficient_α_eV_Å": 0, "conduction_spin_splitting_meV": 0, "conduction_spin_splitting_coefficient_α_eV_Å": 0}, "structure": {"cell": {"a": 3.752, "b": 6.121, "c": 15.048, "alpha": 90.34, "beta": 88.77, "gamma": 88.62}, "sites": [["C", "2i", 0.0173, 0.2757, 0.1889], ["C", "2i", 0.016, 0.3343, 0.2787], ["C", "2i", 0.1153, 0.5819, 0.8737], ["C", "2i", 0.1332, 0.4602, 0.6929], ["C", "2i", 0.1509, 0.3986, 0.5995], ["C", "2i", 0.2496, 0.3773, 0.8465], ["C", "2i", 0.262, 0.3164, 0.7583], ["C", "2i", 0.3355, 0.1927, 0.5686], ["H", "2i", 0.1281, 0.1172, 0.1692], ["H", "2i", 0.1144, 0.6286, 0.9432], ["H", "2i", 0.1356, 0.268, 0.3962], ["H", "2i", 0.1389, 0.0681, 0.5559], ["H", "2i", 0.3691, 0.1563, 0.74], ["H", "2i", 0.4815, 0.2216, 0.5067], ["H", "2i", 0.4822, 0.8736, 0.3828], ["O", "2i", 0.1567, 0.1919, 0.3361], ["N", "2i", 0.0056, 0.4684, 0.4564], ["Cl", "2i", 0.4078, 0.1965, 0.9262]], "relaxed_in": "r²SCAN+rVV10", "starting_structure": "a measured one from the Crystallography Open Database"}, "ground_state": {"method": "r²SCAN+rVV10", "program": "dft", "energy_above_hull_meV_per_atom": 289, "magnetic_order": "none"}, "notes_on_the_results": {"notes": ["Without the coupling, neither edge is a threefold level that lies clear of the other bands, so no split-off energy is given.", "The remaining notes are on the crystal's structure and ground state.", "Its volume ends 7% smaller than in the measured structure from which it began. The calculation leaves out thermal and zero-point expansion."]}, "run_times": {"this_property": ["r²SCAN single point, 2 runs (36 atoms): 6 s (24 k-points) and 12 s (108 k-points) on 16 vCPUs (AMD EPYC).", "r²SCAN single point with band energies, 3 runs (36 atoms, 24 k-points): from 5 s (bands at 15 k-points) to 12 s (bands at 104 k-points) on 16 vCPUs (AMD EPYC), summing to 27 s.", "r²SCAN+SOC single point with band energies (36 atoms, 24 k-points, with a search for the band edges over many further k-points): 18 s on 16 vCPUs (AMD EPYC).", "Together these used 17 vCPU-minutes."]}}